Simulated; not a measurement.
{"subject": "ZnSe with P on 3.12% of the Se sites (6.9×10²⁰ cm⁻³)", "series": ["Dopants on 3.12% of the Se sites of ZnSe (6.9×10²⁰ cm⁻³)", "P on Se in ZnSe"], "host": {"name": "ZnSe", "space_group": "F-43m", "conventional_vectors_ang": {"a": [5.667, 0.0, 0.0], "b": [0.0, 5.667, 0.0], "c": [0.0, 0.0, 5.667]}, "about": "Its lattice was relaxed beforehand in our DFT code, with r²SCAN.", "conduction_edge_at": "Γ", "valence_edge_at": "Γ"}, "cell": {"about": "One neutral dopant in a periodic cell with the undoped lattice, so the dopants form an ordered array, all of them substitutional, with no pairs, clusters or compensating defects. It doesn't show whether so much can be dissolved, or how much of it would be active in a real sample. In particular, one neutral dopant can't form a negative DX centre by taking another's electron.", "formula": "Zn32Se31P", "nearest_dopants_apart_ang": 11.3, "vectors_ang": [[11.333, 0.0, 0.0], [0.0, 11.333, 0.0], [0.0, 0.0, 11.333]]}, "structure": {"method": "r²SCAN in VASP 6.6.1 (our patched build), on a k-mesh of 3×3×3, through Γ, with our own optimiser. PBEsol first relaxed 6 starts with no symmetry in a cell of 64 atoms: the dopant on its site, with its neighbours moved out or in, with a bond broken in either of two ways, and shaken. r²SCAN then relaxed the lowest few there, each with the symmetry that it nearly had, and the best once more with no symmetry and a bond stretched. A form with less symmetry is taken only if it's lower by about 0.03 eV. In r²SCAN, a dopant whose valence differs from the replaced atom's began with a moment, and unless one is given lost it, or was lower without it. A hybrid's own relaxation, which wasn't run, might trap a carrier that this leaves free.", "site": "Se site, beside 4 Zn", "point_group": "-43m", "keeps_the_site's_symmetry": true, "dopant's_move_ang": 0.0, "bonds_ang": ["Zn 2.305", "Zn 2.305", "Zn 2.305", "Zn 2.305"], "the_replaced_atom's_bonds_ang": ["Zn 2.454", "Zn 2.454", "Zn 2.454", "Zn 2.454"], "atoms_near_the_dopant_ang": ["P 0.000 0.000 0.000", "Zn 1.331 -1.331 1.331", "Zn 1.331 1.331 -1.331", "Zn -1.331 -1.331 -1.331", "Zn -1.331 1.331 1.331", "Se -0.011 2.827 2.827", "Se 0.011 2.827 -2.827", "Se 0.011 -2.827 2.827", "Se -0.011 -2.827 -2.827", "Se 2.827 -0.011 2.827", "Se 2.827 0.011 -2.827", "Se 2.827 2.827 -0.011", "Se 2.827 -2.827 0.011", "Se -2.827 0.011 2.827", "Se -2.827 -0.011 -2.827", "Se -2.827 2.827 0.011", "Se -2.827 -2.827 -0.011"]}, "lattice_strain": {"method": "r²SCAN in VASP 6.6.1 (our patched build): the doped cell's stress, less the undoped cell's and corrected for the plane waves' cutoff and the forces left on its atoms, over the host's stiffness. This is the strain that would free the cell, to first order, averaged over the dopant's orientations. It includes the free carriers' own effect. The bands below are at the undoped lattice, and the gap's further change is the undoped host's under this strain, in r²SCAN.", "known_error": "Against measured lattices, for 17 dopants in Si, Ge, diamond, GaAs, GaSb and two oxides, the median error in the strain over the dopants' density was 0.25 Å³, or 9%, with every sign right, which passed our check. In those oxides, Nb's in SrTiO₃ was 1% too large, and Sn's in In₂O₃ 37% too small. It has no layered host.", "mean_linear_strain_percent": -0.14, "linear_strain_over_the_dopants'_density_ang3": -2.04, "gap's_further_change_eV": 0.018}, "bands": {"method": "Each method is a self-consistent run in VASP 6.6.1 (our patched build) on the structure above, with a Gaussian smearing of 0.08 eV and no spin–orbit coupling. Our own script unfolds its orbitals by projecting them on the host's Bloch states. A doped cell's band edge is where most of the weight of the host's edge state has gone, so the dopant's own states may lie in the gap beyond it. Where the dopant splits degenerate states, an edge or valley is the mean of those that fold onto one k-point of the cell. Changes are from the same cell with no dopant, and an edge's own shift is against the mean potential at the cores of the host's atoms beyond the dopant's neighbours. A share on an atom is that of the weight within all the atoms' spheres. Carriers count as free where over half of their orbital (or 35%, if that gives a whole number of them) lies on the host's few states nearest the edge, or nearly all on its nearest dozen, and the edge itself holds some. Two filled orbitals that share one such state evenly count as one. The plane waves reach 430 eV, with the PAW files P_GW, Se_GW and Zn_GW. The undoped host's Fermi surface for that many carriers comes from fine k-meshes of its primitive cell, in the same method, at 0 K, and gives the rigid bands' values. The unfolded band's shift and slope at 4 pairs of k-points then give the values with the dopant, and those with the same carriers in a uniform background in its place. Those points lie away from the array's Bragg planes, on HSE06's surface for the nearest of 0.5, 1, 2 or 3 carriers in the cell. An ordered array also slows an orbital just by mixing in the host's states that it folds nearby, as a random alloy wouldn't. So the slope is divided by that which the same mixture of up to 14 of the nearest would have in the rigid bands. The Fermi level and the edges keep the array's repulsion between those states, except among nearly level ones, whose mean is taken. The optical mass is ne²/ε₀ωp², with ωp unscreened, so a measured plasma edge lies lower by about √ε∞. It has no enhancement by phonons. None of these functionals has the carriers' dynamical screening, which narrows a real doped crystal's gap, and only the hybrid has part of their exchange. The absorption edge is the lowest vertical transition that the carriers don't block, whether or not it's allowed, with no excitons or band tails. The band that holds no carriers is taken to shift as its edge does.", "known_error": "The masses missed our check against measured plasma energies: for 10 pairs of host and dopant, HSE06's median error was 32%, and the meta-GGAs' 19 to 34%. In HSE06, Mo in In₂O₃ got no mass, and counts as a miss. P in Ge was within 1%, Sn in In₂O₃ about 10% too light, C in GaAs 45% too heavy, and Nb in SrTiO₃ 65% too light. Two labs' masses for Al in ZnO themselves differ by a factor of 1.8. The rise of the absorption edge, or of the Fermi level over the valence edge, missed our check: for 10 donors in oxides and GaN, HSE06's was always above the measured one, by a median of 0.24 eV, or 82%, and the meta-GGAs' by 0.23 to 0.29 eV. It had the right order in 39 of the 41 pairs of one lab's samples that differ by over 0.05 eV. The gap's narrowing by carriers missed our check: for Si in β-Ga₂O₃ and Zn in GaAs, HSE06 gave only about 12% of that inferred from measurements, and the meta-GGAs about 5%. In our tests on F in ZnO and Al in Si, a cutoff of 620 eV with finer grids moved the meta-GGAs' change of gap, Fermi level and mass by at most 1%. For Al in 54 atoms of Si, a finer k-mesh moved HSE06's by 3%, 1% and under 1%. The array's shape matters. For 147 dopants in two shapes of cell, scaled to one concentration, r²SCAN's change of gap differed by a median of 0.012 eV (28% of it), and for one in ten by over 0.04 eV, or more than its own size. Between two shapes of cell, for 120 donors and acceptors in r²SCAN, the dopant's effect on the Fermi level differed by a median of 0.006 eV (2% of its depth), and for one in ten by over 0.04 eV (9%). Its effect on the mass differed by under 4% of the mass for nine in ten. ", "HSE06, a screened hybrid": {"k_mesh": "2×2×2, shifted off Γ", "spin": "It was run without spin.", "outcome": "Each dopant gives 1 free hole to the host's valence band, or 6.9×10²⁰ cm⁻³.", "undoped_gap_eV": 2.381, "gap_change_eV": -0.076, "conduction_edge": {"shift_eV": 0.078, "weight_kept_percent": 99, "on_the_dopant_percent": 1.5}, "valence_edge": {"shift_eV": 0.154, "weight_kept_percent": 90, "on_the_dopant_percent": 9.3, "split_between": [{"shift_eV": -0.481, "weight_percent": 9}, {"shift_eV": 0.154, "weight_percent": 89}]}, "free_holes": {"with_the_dopant": {"fermi_level_below_the_valence_edge_eV": 0.127, "fermi_level_below_the_conduction_edge_eV": 2.432, "absorption_edge's_rise_eV": 0.175, "optical_mass_in_electron_masses": 0.67, "unscreened_plasma_energy_eV": 1.19}, "undoped_in_a_uniform_background": {"gap_change_eV": -0.003, "fermi_level_below_the_valence_edge_eV": 0.151, "absorption_edge's_rise_eV": 0.271, "optical_mass_in_electron_masses": 0.659, "unscreened_plasma_energy_eV": 1.2}, "undoped_with_rigid_bands": {"fermi_level_below_the_valence_edge_eV": 0.147, "absorption_edge's_rise_eV": 0.271, "optical_mass_in_electron_masses": 0.663, "unscreened_plasma_energy_eV": 1.2, "states_at_the_fermi_level_per_eV_cm3": 7.1e+21}}, "band_at_the_fermi_surface": {"slope_over_the_undoped_band's": 0.99, "at_each_pair_of_k_points": [1.0, 1.0, 0.98, 0.98], "with_only_the_seven_nearest_put_down_to_the_array": 0.93, "with_the_array's_own_slowing": 0.84, "weight_kept_percent": 77, "on_the_dopant_percent": 12.0, "mostly_in_its_shell": "p", "on_the_replaced_atom_when_undoped_percent": 2.5}}, "r²SCAN, a meta-GGA": {"k_mesh": "6×6×6, shifted off Γ", "spin": "It was started with a moment, and lost it.", "outcome": "Each dopant gives 1 free hole to the host's valence band, or 6.9×10²⁰ cm⁻³.", "undoped_gap_eV": 1.851, "gap_change_eV": -0.045, "conduction_edge": {"shift_eV": 0.081, "weight_kept_percent": 99, "on_the_dopant_percent": 1.5}, "valence_edge": {"shift_eV": 0.126, "weight_kept_percent": 90, "on_the_dopant_percent": 8.6, "split_between": [{"shift_eV": -0.473, "weight_percent": 9}, {"shift_eV": 0.126, "weight_percent": 90}]}, "free_holes": {"with_the_dopant": {"fermi_level_below_the_valence_edge_eV": 0.122, "fermi_level_below_the_conduction_edge_eV": 1.928, "absorption_edge's_rise_eV": 0.2, "optical_mass_in_electron_masses": 0.7, "unscreened_plasma_energy_eV": 1.16}, "undoped_in_a_uniform_background": {"gap_change_eV": 0.019, "fermi_level_below_the_valence_edge_eV": 0.143, "absorption_edge's_rise_eV": 0.284, "optical_mass_in_electron_masses": 0.69, "unscreened_plasma_energy_eV": 1.17}, "undoped_with_rigid_bands": {"fermi_level_below_the_valence_edge_eV": 0.143, "absorption_edge's_rise_eV": 0.265, "optical_mass_in_electron_masses": 0.686, "unscreened_plasma_energy_eV": 1.18, "states_at_the_fermi_level_per_eV_cm3": 7.3e+21}, "rigid_bands'_change_with_spin_orbit_coupling": {"fermi_level's_depth_eV": 0.086, "optical_mass_percent": 22}}, "band_at_the_fermi_surface": {"slope_over_the_undoped_band's": 0.98, "at_each_pair_of_k_points": [0.99, 0.99, 0.97, 0.97], "with_only_the_seven_nearest_put_down_to_the_array": 0.93, "with_the_array's_own_slowing": 0.84, "weight_kept_percent": 78, "on_the_dopant_percent": 11.0, "mostly_in_its_shell": "p", "on_the_replaced_atom_when_undoped_percent": 2.4}}, "TASK, a meta-GGA made for band gaps": {"k_mesh": "6×6×6, shifted off Γ", "spin": "It was started with a moment, and lost it.", "outcome": "Each dopant gives 1 free hole to the host's valence band, or 6.9×10²⁰ cm⁻³.", "undoped_gap_eV": 2.813, "gap_change_eV": -0.056, "conduction_edge": {"shift_eV": 0.077, "weight_kept_percent": 99, "on_the_dopant_percent": 1.4}, "valence_edge": {"shift_eV": 0.134, "weight_kept_percent": 89, "on_the_dopant_percent": 9.1, "split_between": [{"shift_eV": -0.484, "weight_percent": 10}, {"shift_eV": 0.134, "weight_percent": 89}]}, "free_holes": {"with_the_dopant": {"fermi_level_below_the_valence_edge_eV": 0.121, "fermi_level_below_the_conduction_edge_eV": 2.878, "absorption_edge's_rise_eV": 0.181, "optical_mass_in_electron_masses": 0.705, "unscreened_plasma_energy_eV": 1.16}, "undoped_in_a_uniform_background": {"gap_change_eV": 0.019, "fermi_level_below_the_valence_edge_eV": 0.145, "absorption_edge's_rise_eV": 0.28, "optical_mass_in_electron_masses": 0.689, "unscreened_plasma_energy_eV": 1.17}, "undoped_with_rigid_bands": {"fermi_level_below_the_valence_edge_eV": 0.145, "absorption_edge's_rise_eV": 0.262, "optical_mass_in_electron_masses": 0.686, "unscreened_plasma_energy_eV": 1.18, "states_at_the_fermi_level_per_eV_cm3": 7.2e+21}}, "band_at_the_fermi_surface": {"slope_over_the_undoped_band's": 0.97, "at_each_pair_of_k_points": [0.98, 0.98, 0.97, 0.97], "with_only_the_seven_nearest_put_down_to_the_array": 0.92, "with_the_array's_own_slowing": 0.82, "weight_kept_percent": 76, "on_the_dopant_percent": 12.0, "mostly_in_its_shell": "p", "on_the_replaced_atom_when_undoped_percent": 2.4}}, "LAK, a meta-GGA made for gaps and bonding": {"k_mesh": "6×6×6, shifted off Γ", "spin": "It was started with a moment, and lost it.", "outcome": "Each dopant gives 1 free hole to the host's valence band, or 6.9×10²⁰ cm⁻³.", "undoped_gap_eV": 2.323, "gap_change_eV": -0.053, "conduction_edge": {"shift_eV": 0.08, "weight_kept_percent": 99, "on_the_dopant_percent": 1.3}, "valence_edge": {"shift_eV": 0.132, "weight_kept_percent": 89, "on_the_dopant_percent": 9.2, "split_between": [{"shift_eV": -0.455, "weight_percent": 10}, {"shift_eV": 0.132, "weight_percent": 89}]}, "free_holes": {"with_the_dopant": {"fermi_level_below_the_valence_edge_eV": 0.118, "fermi_level_below_the_conduction_edge_eV": 2.388, "absorption_edge's_rise_eV": 0.182, "optical_mass_in_electron_masses": 0.731, "unscreened_plasma_energy_eV": 1.14}, "undoped_in_a_uniform_background": {"gap_change_eV": 0.013, "fermi_level_below_the_valence_edge_eV": 0.14, "absorption_edge's_rise_eV": 0.27, "optical_mass_in_electron_masses": 0.713, "unscreened_plasma_energy_eV": 1.15}, "undoped_with_rigid_bands": {"fermi_level_below_the_valence_edge_eV": 0.141, "absorption_edge's_rise_eV": 0.258, "optical_mass_in_electron_masses": 0.709, "unscreened_plasma_energy_eV": 1.16, "states_at_the_fermi_level_per_eV_cm3": 7.4e+21}}, "band_at_the_fermi_surface": {"slope_over_the_undoped_band's": 0.97, "at_each_pair_of_k_points": [0.98, 0.98, 0.96, 0.97], "with_only_the_seven_nearest_put_down_to_the_array": 0.91, "with_the_array's_own_slowing": 0.82, "weight_kept_percent": 77, "on_the_dopant_percent": 12.0, "mostly_in_its_shell": "p", "on_the_replaced_atom_when_undoped_percent": 2.4}}, "agreement": "The methods agree on the number of free carriers. At the undoped lattice the gap narrows in HSE06, r²SCAN, TASK and LAK. Against the rigid bands', the optical mass changes by no more than 8% in HSE06, r²SCAN, TASK and LAK."}, "run_times": ["PBEsol relaxation of a doped cell in VASP, 6 runs (64 atoms): 454 to 918 s each on 8 vCPUs (AMD EPYC).", "r²SCAN relaxation of a doped cell in VASP, 3 runs (64 atoms): 1,122 to 9,662 s each on 32 vCPUs (AMD EPYC, Intel Xeon).", "r²SCAN bands of the doped cell in VASP, 2 runs (64 atoms): 1,190 to 2,158 s each on 32 vCPUs (AMD EPYC).", "r²SCAN stress of the doped cell in VASP (64 atoms): 4,668 s on 32 vCPUs (Intel Xeon).", "r²SCAN stress of the undoped cell in VASP (64 atoms): 1,134 s on 32 vCPUs (AMD EPYC).", "r²SCAN bands of the undoped cell in VASP (64 atoms): 1,264 s on 32 vCPUs (Intel Xeon).", "r²SCAN bands of the undoped cell with carriers in a uniform background in VASP (64 atoms): 1,247 s on 32 vCPUs (AMD EPYC).", "TASK bands of the doped cell in VASP (64 atoms): 2,930 s on 32 vCPUs (AMD EPYC).", "TASK bands of the undoped cell in VASP (64 atoms): 1,152 s on 32 vCPUs (Intel Xeon).", "TASK bands of the undoped cell with carriers in a uniform background in VASP (64 atoms): 2,470 s on 32 vCPUs (AMD EPYC).", "LAK bands of the doped cell in VASP (64 atoms): 1,807 s on 32 vCPUs (AMD EPYC).", "LAK bands of the undoped cell in VASP (64 atoms): 1,129 s on 32 vCPUs (AMD EPYC).", "LAK bands of the undoped cell with carriers in a uniform background in VASP (64 atoms): 803 s on 32 vCPUs (Intel Xeon).", "HSE06 bands of the doped cell in VASP (64 atoms): 5,738 s on 32 vCPUs (Intel Xeon).", "HSE06 bands of the undoped cell in VASP (64 atoms): 6,541 s on 32 vCPUs (AMD EPYC).", "HSE06 bands of the undoped cell with carriers in a uniform background in VASP (64 atoms): 5,053 s on 32 vCPUs (Intel Xeon)."]}